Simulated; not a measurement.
{"formula": "Cu2Zn5Ga12", "space_group": "C2/m", "property": "plasma frequency and Fermi velocity", "method": {"name": "r²SCAN", "program": "The DFT code and BoltzTraP2 26.3.1", "known_error": "In our tests on 28 metals, its plasma frequencies missed the measured ones by 13% in the median and were mostly too high, most of all in the magnets Fe and FeSn, at 1.7 and 2.6 times the measured."}, "notes": ["BoltzTraP2 interpolated the bands from 3693 irreducible k-points. The sums over the Fermi surface are at 300 K, without spin–orbit coupling. The plasma frequency is Drude's, unscreened. All electrons are taken to have one mean free path λ, which isn't calculated. Correlations that make electrons heavier are left out."], "caution": "The crystal's structure or ground state is in some doubt; see the notes after the results.", "structure": {"cell": {"a": 12.019, "b": 7.885, "c": 7.119, "beta": 104.73}, "sites": [["Cu", "4g", 0, 0.2741, 0], ["Zn", "2c", 0, 0, 0.5], ["Zn", "4i", 0.2214, 0, 0.5181], ["Zn", "4i", 0.3449, 0, 0.0432], ["Ga", "4i", -0.0573, 0, 0.8141], ["Ga", "4i", 0.4255, 0, 0.7146], ["Ga", "8j", 0.0758, 0.2689, 0.6728], ["Ga", "8j", 0.2122, 0.2287, 0.1747]], "relaxed_in": "r²SCAN", "starting_structure": "a calculated one from the Alexandria database"}, "values": {"plasma_frequency_eV": 5.37, "rms_fermi_velocity_1e5_m_per_s": 8.28, "resistivity_times_mean_free_path_1e-16_ohm_m2": 15.1, "lowest_plasma_frequency_eV": 4.92, "highest_plasma_frequency_eV": 5.64, "resistivity_times_mean_free_path_along_best_axis_1e-16_ohm_m2": 13.8, "resistivity_times_mean_free_path_along_worst_axis_1e-16_ohm_m2": 17.2}, "ground_state": {"method": "r²SCAN", "program": "dft", "energy_above_hull_meV_per_atom": 115, "magnetic_order": "none"}, "notes_on_the_results": {"notes": ["The plasma frequency is 5.64 eV at 11° from a, 5.53 along b and 4.92 at 11° from the normal to the ab plane, with a root mean square of 5.37. On their own k-mesh, these sums have 0.28 states per eV and atom at the Fermi level.", "The resistivity times λ is 13.8 × 10⁻¹⁶ Ω m² at 12° from a, 14.6 along b and 17.2 at 12° from the normal to the ab plane, with a harmonic mean of 15.1.", "The remaining notes are on the crystal's structure and ground state.", "The crystal's relaxation moved far from the starting structure."]}, "run_times": {"this_property": ["r²SCAN single point with band energies, 11 runs (19 atoms, 144 k-points): from 42 s (bands at 72 k-points) to 3.6 min (bands at 1,231 k-points) on 16 vCPUs (Intel Xeon), summing to 22 min.", "BoltzTraP2, band interpolation and Boltzmann transport, 4 runs (19 atoms): from 7 s (7 bands, 72 irreducible k-points) to 16 s (8 bands, 1,288 irreducible k-points) on 4 vCPUs (AMD EPYC), summing to 41 s.", "BoltzTraP2, band interpolation and Boltzmann transport (19 atoms, 8 bands, 3,693 irreducible k-points): 33 s on 32 vCPUs (AMD EPYC).", "Together these used 6.2 vCPU-hours."]}}